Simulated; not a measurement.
{"material": "amorphous Ni₅₅N₃₁Si₁₄", "nominal_atomic_percent": {"N": 31.0, "Ni": 55.0, "Si": 14.0}, "how_its_cells_were_made": "The learned potential PET-MAD-S 1.6 cooled 6 melts of about 100 atoms (starting temperature 2000 to 2200 K) at 44 to 49 K/ps, with its pressure corrected to DFT's, to 45% of their starting temperature, and then to 300 K in a few ps. VASP, in r²SCAN at one k-point, without spin, then relaxed each glass's atoms and volume at 0 K. Springs keep nitrogen atoms from pairing while a cell is hot, so a real melt might lose that nitrogen as gas. So fast a quench leaves more disorder than a real glass has, and the composition may really crystallise or unmix. A quench can leave far fewer Si–N bonds than a sputtered film has.", "cell": "Number 6 of 6. One cell's values scatter about the glass's.", "atoms_in_the_cell": {"N": 32, "Ni": 56, "Si": 14}, "structure": {"method": "A learned potential's quench, relaxed in r²SCAN by VASP.", "cubic_cell_side_angstrom": 10.148, "positions_angstrom": {"N": [[4.85, 3.95, 3.49], [2.37, 7.78, 4.91], [2.61, 8.6, 2.13], [8.4, 0.03, 2.11], [8.48, 3.72, 8.47], [0.04, 8.5, 3.24], [8.67, 0.05, 4.89], [1.31, 0.68, 4.71], [9.03, 7.45, 5.56], [5.07, 9.25, 1.09], [6.21, 1.62, 2.29], [0.84, 2.92, 3.03], [4.03, 3.66, 8.48], [8.29, 0.3, 9.29], [3.81, 5.42, 5.8], [4.38, 1.55, 10.02], [7.64, 4.72, 3.88], [5.08, 7.72, 8.67], [9.79, 5.42, 2.46], [0.3, 4.52, 5.24], [3.34, 1.55, 2.64], [4.06, 5.85, 0.91], [8.74, 2.68, 1.36], [0.65, 8.86, 8.41], [1.0, 1.07, 1.07], [6.39, 4.19, 1.09], [5.59, 7.02, 2.98], [1.0, 3.87, 0.38], [4.81, 10.08, 4.45], [2.35, 5.18, 3.31], [2.82, 2.92, 5.05], [3.25, 9.39, 7.47]], "Ni": [[9.75, 7.3, 1.95], [0.21, 3.71, 8.65], [2.82, 1.42, 0.8], [3.29, 2.79, 7.07], [6.11, 8.04, 0.05], [6.52, 6.21, 4.32], [3.67, 5.22, 7.72], [4.78, 4.57, 9.94], [10.07, 5.43, 0.51], [5.41, 5.36, 2.12], [7.25, 4.49, 9.69], [3.68, 6.81, 9.51], [8.43, 8.98, 3.56], [4.42, 1.59, 5.27], [2.34, 6.69, 6.37], [1.44, 6.0, 8.73], [3.98, 9.75, 2.65], [8.91, 5.6, 8.39], [0.25, 9.7, 1.87], [2.4, 5.22, 1.07], [10.03, 7.69, 9.64], [8.17, 8.95, 6.17], [10.05, 7.48, 7.14], [6.0, 7.77, 6.32], [8.85, 6.21, 4.03], [7.92, 1.71, 4.87], [5.63, 8.49, 3.99], [4.22, 7.57, 1.7], [2.38, 7.06, 3.19], [5.77, 2.54, 0.67], [2.44, 3.51, 9.36], [8.88, 2.37, 7.12], [6.12, 6.25, 8.3], [3.33, 0.83, 8.65], [5.48, 0.15, 9.81], [1.86, 7.83, 0.71], [8.33, 9.2, 0.46], [2.2, 0.56, 6.46], [7.2, 7.31, 2.15], [7.06, 4.13, 7.26], [8.0, 4.7, 1.97], [7.9, 6.33, 6.37], [6.53, 9.75, 1.99], [7.83, 8.09, 8.41], [6.32, 3.75, 4.81], [5.38, 2.44, 8.52], [9.62, 0.11, 7.9], [7.09, 0.45, 7.94], [8.6, 4.0, 5.26], [1.04, 0.0, 9.72], [1.8, 9.26, 3.73], [0.54, 7.59, 4.82], [1.04, 2.96, 6.19], [8.28, 2.1, 9.53], [6.06, 10.12, 5.83], [3.72, 8.96, 5.45]], "Si": [[3.47, 4.44, 4.42], [0.32, 2.62, 1.41], [1.23, 1.75, 8.17], [8.04, 6.69, 0.11], [5.51, 5.55, 6.22], [5.03, 9.25, 7.77], [0.76, 4.57, 3.52], [10.0, 0.86, 5.7], [4.87, 2.25, 3.14], [0.53, 5.29, 6.8], [6.32, 2.14, 6.49], [2.24, 8.14, 8.26], [2.04, 1.96, 3.79], [7.94, 1.71, 2.55]]}}, "density": {"method": "The volume that VASP's r²SCAN gave after the learned potential's quench.", "known_error": "Against 31 measured amorphous metals it was 3% high on average, and its root-mean-square error in a change was 9%.", "g_per_cm3": 6.56}, "resistivity": {"method": "Calculated by the Kubo–Greenwood formula, in r²SCAN without spin, by our plane-wave PAW DFT code, at 500 eV on a shifted 3×3×3 mesh. The formula's delta function is broadened to a half-width of 0.1 eV at 1/e of its height. The conductivity is averaged over the axes. The structure is VASP's relaxed one, with no thermal motion, so the temperature enters only by the Fermi function. Spin–orbit coupling, localisation beyond the cell, and a real sample's impurities, voids and surfaces are left out.", "known_error": "It narrowly missed our bar on 93 measured amorphous metals with under 40% of Mn, Fe and Co. It was about 10% low on average, and the root-mean-square error of the logarithm was 26% (32% among films), against 53% for one constant. By a split made afterwards, the 71 that are based on transition metals give 21% against 28%, with 83% of clearly different pairs in the right order, where our bar is 85%. All ten that measure over 300 µΩ cm came out at 0.4 to 0.7 of that. Only one of the 93 held nitrogen, and none was a boride or phosphide of an early transition metal.", "cautions": ["Some of these results are doubtful; see the notes after them."], "at_300_k_microohm_cm": 250.0, "at_other_broadenings_microohm_cm": {"0.05 eV": 274.0, "0.2 eV": 237.0, "0.4 eV": 226.0}, "notes_on_the_results": {"cautions": ["In this cell, the program found no broadening at which the conductivity is level at 300 K.", "The ten checked alloys that were calculated at over 200 µΩ cm came out at 0.5 to 1.4 of their measured values, and mostly too low."]}}, "density_of_states": {"method": "Our sums over the same levels, in r²SCAN without spin, by our plane-wave PAW DFT code, each broadened by exp(−x²/s²) with s = 0.15 eV, and counting both spins.", "known_error": "It wasn't checked against measurements. A measured Sommerfeld coefficient is larger than the bare one, by the electrons' coupling to vibrations and spins.", "at_the_fermi_level_per_ev_and_atom": 0.53}, "run_times": ["r²SCAN ground state and Kubo–Greenwood sums in our DFT code (102 atoms): 162 s on 16 vCPUs (AMD EPYC)."]}